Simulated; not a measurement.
{"formula": "NiAl2Si2", "space_group": "Immm", "property": "orbital make-up of the electronic states", "method": {"name": "r²SCAN, with Löwdin's projections of the states", "program": "our DFT code", "known_error": "In our tests on 61 crystals, our DFT code and VASP agreed within 0.05 eV on a centre and 1 point on a share nine times in ten, but another choice of orbitals often changes a share by 10 to 60% of itself, and typically moves a centre by 0.1 eV, or by 0.3 for an early metal's d and 0.7 for a metal's p."}, "notes": ["Our DFT code projects the states on free atoms' orbitals, made orthogonal by Löwdin's method, and our own script averages over energy, so counts and shares are approximate.", "A shell's centre is the mean energy of the middle 80% of its filled states, over all its element's atoms, and its marks are the means around their 10% and 90% points. Its count includes its share of the bonds, so a formally empty shell has one too.", "Energies are from the Fermi level, and states are counted down to −12 eV, or −17 for Al 3p and Si 3p. A shell may have gaps between its marks, so its centre is a mean and needn't be a level. Weight in a distant band can pull a mark far out, and the centre too.", "Densities of states are of both spins, and are converged to about 5%, except beside narrow peaks and in dips. Those at the Fermi level are averaged over about 0.1 eV, so beside a steep edge they take in its tail.", "The rest of the states lies in shells that aren't named, such as most elements' outer s, or in no orbital, as between the atoms. Most metals' empty p shells aren't projected on, so their neighbours' counts and shares take in part of that weight."], "structure": {"cell": {"a": 3.763, "b": 3.849, "c": 10.621}, "sites": [["Ni", "2a", 0, 0, 0], ["Al", "4j", 0.5, 0, 0.3579], ["Si", "4j", 0.5, 0, 0.122]], "relaxed_in": "r²SCAN", "starting_structure": "a calculated one from the Alexandria database"}, "values": {"filled_shells": {"Ni 3d": {"electrons_per_atom": 8.9, "centre_eV": -3.3, "lower_mark_eV": -4.9, "upper_mark_eV": -1.9}, "Al 3p": {"electrons_per_atom": 2.0, "centre_eV": -4.58, "lower_mark_eV": -10.1, "upper_mark_eV": -1.0}, "Si 3p": {"electrons_per_atom": 3.0, "centre_eV": -3.9, "lower_mark_eV": -7.8, "upper_mark_eV": -1.0}}, "states_at_the_fermi_level_per_eV_per_atom": 0.23, "mean_states_per_eV_per_atom_in_ranges_from_the_fermi_level": {"−1.5 to 0 eV": 0.33, "−0.3 to 0 eV": 0.23, "0 to 0.3 eV": 0.23, "0 to 1.5 eV": 0.29}, "shares_at_the_fermi_level_percent": {"Si 3p": 40, "Al 3p": 30, "Ni 3d": 14, "the rest": 16}, "states_at_the_fermi_level_per_eV_per_atom_of_its_element": {"Ni 3d": 0.16, "Al 3p": 0.17, "Si 3p": 0.23}}, "ground_state": {"method": "r²SCAN", "program": "our DFT code", "energy_above_hull_meV_per_atom": 98, "magnetic_order": "none"}, "notes_on_the_results": {"notes": ["Within 1.5 eV of the Fermi level the density of states, per eV and atom and averaged over about 0.1 eV, is highest (0.52) at the lower end of that range. Within 1.5 eV of the Fermi level it is lowest (0.20) at +0.40 eV."]}, "run_times": {"this_property": ["Our DFT code, r²SCAN single point with density of states (5 atoms, 10×10×10 k-mesh, 19×19×19 k-mesh for the density of states): 13 s on 16 vCPUs (Intel Xeon)."]}}